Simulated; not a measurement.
{"formula": "PdBiSb", "space_group": "P2_13", "property": "band gap", "method": {"name": "HSE06, without phonons or spin–orbit coupling, but for the values that name the coupling", "program": "dft", "known_error": "In our tests HSE06 closed several narrow gaps, of up to 0.3 eV, and an optical one of 0.75 eV. A zero can also be false where the real crystal has a lower symmetry."}, "caution": "The crystal's structure or ground state is in some doubt; see the notes after the results.", "structure": {"cell": {"a": 6.653}, "sites": [["Pd", "4a", 0.2589, 0.2589, 0.2589], ["Bi", "4a", 0.6205, 0.6205, 0.6205], ["Sb", "4a", 0.8771, 0.8771, 0.8771]], "relaxed_in": "r²SCAN", "starting_structure": "a calculated one from the Open Quantum Materials Database"}, "values": {"band_gap_eV": 0.0, "band_gap_with_spin_orbit_eV": 0.0}, "ground_state": {"method": "r²SCAN", "program": "dft", "energy_above_hull_meV_per_atom": 25, "band_gap_eV": 0.0, "band_gap_with_spin_orbit_eV": 0.0, "magnetic_order": "none"}, "notes_on_the_results": {"notes": ["When HSE06 is made self-consistent with spin–orbit coupling, there is still no gap.", "The remaining notes are on the crystal's structure and ground state.", "Learned potentials relaxed some other structures of this formula and put them higher, and DFT didn't calculate them, so one may still be lower."]}, "run_times": {"this_property": ["HSE06 single point with band energies (12 atoms, 54 k-points, bands at 5 k-points): 84 s on 16 vCPUs (Intel Xeon).", "r²SCAN+SOC single point with band energies (12 atoms, 5×5×5 k-mesh, with a search for the band edges over many further k-points): 23 s on 16 vCPUs (Intel Xeon).", "HSE06+SOC single point with band energies (12 atoms, 54 k-points, bands at 2 k-points): 6.1 min on 16 vCPUs (AMD EPYC).", "Together these used 2.1 vCPU-hours."]}}